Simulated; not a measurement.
{"material": "NiAl(110) on WSi₂(001) (molybdenum disilicide structure)", "family": "metal films on silicides and a germanide", "design": {"metal": "NiAl(110)", "substrate": "WSi2(001)"}, "interface": "NiAl(110) on WSi₂(001) (molybdenum disilicide structure)", "metal_structure": "caesium chloride", "model": "A clean film on a clean face, at 0 K. It is strained to a common cell with at least six of its atoms to a layer, and never to a smaller one or a multiple of that, even where the two lattices match, so it usually meets the face at many different sites. The work of adhesion is the work to part them, or twice the metal's surface energy if that is less. The contact angle follows from it by the Young–Dupré equation.", "method": "r²SCAN+rVV10 with PAW at 450 eV, in the DFT code. The learned potential PET-MAD searched for the face's reconstruction and the film's placing, and DFT relaxed the lowest that it found, with the ceramic's lower half held and the film's outer layers rigid. There is no dipole correction. Each material's crystal and surface energy, and an insulator's band edges, were calculated once beforehand, and aren't among this design's timed runs.", "check_against_measurements": {"summary": "No measurement of wetting was found for these crystals, so the values are unchecked. On insulating oxides and halides, the same method's changes were 0.73 J/m² off, against 0.84 for predicting none.", "properties": {}}, "warnings": ["The film is perfectly ordered, and none of its elements is let gather at a face. Its contact angle is only formal."], "work_of_adhesion_J_per_m2": 3.16, "work_to_part_J_per_m2": 3.16, "work_to_part_before_sides_relax_J_per_m2": 3.74, "work_to_part_by_PET_MAD_J_per_m2": 2.22, "given_back_as_sides_relax_J_per_m2": {"film": 0.54, "ceramic": 0.03}, "contact_angle_degrees": 54, "metal_surface_energy_J_per_m2": 2.0, "ceramic_surface_energy_mean_of_both_faces_J_per_m2": 2.97, "first_layer_above_highest_ceramic_atom_angstrom": 1.88, "first_layer_to_nearest_ceramic_atom": {"Al–Si": {"least_angstrom": 2.44, "mean_angstrom": 2.5, "film_atoms": 7, "film_atoms_near_the_least": 7, "near_means_within_angstrom": 0.35}, "Al–W": {"least_angstrom": 3.46, "mean_angstrom": 3.54, "film_atoms": 7, "film_atoms_near_the_least": 7, "near_means_within_angstrom": 0.35}, "Ni–Si": {"least_angstrom": 2.21, "mean_angstrom": 2.25, "film_atoms": 7, "film_atoms_near_the_least": 7, "near_means_within_angstrom": 0.35}, "Ni–W": {"least_angstrom": 3.08, "mean_angstrom": 3.31, "film_atoms": 7, "film_atoms_near_the_least": 4, "near_means_within_angstrom": 0.35}}, "in_the_top_angstrom_of_a_cell_of_the_bare_face": "1 Si", "area_angstrom2": 82.2, "film_principal_strains": [0.0537, -0.0347], "angle_as_laid_between_film_shortest_in_plane_bond_and_face_shortest_repeat_degrees": 21.8, "k_mesh": [4, 2, 1], "crystals": ["WSi₂ is indexed in I4/mmm, with a = 3.205 Å, c = 7.796 Å, as DFT relaxed it. It started from the Crystallography Open Database's entry 1532195, which PET-MAD relaxed first.", "NiAl is indexed in Pm-3m, with a = 2.857 Å, as DFT relaxed it. It started from the Crystallography Open Database's entry 9008802, which PET-MAD relaxed first."], "structure_relaxed_by_PET_MAD": {"cell_angstrom": [[3.205, 6.411, 0.0], [-9.616, 6.411, 0.0], [0.0, 0.0, 29.464]], "elements": ["Si", "Si", "Si", "Si", "Si", "Si", "Si", "Si", "W", "W", "W", "W", "W", "W", "W", "W", "Si", "Si", "Si", "Si", "Si", "Si", "Si", "Si", "Si", "Si", "Si", "Si", "Si", "Si", "Si", "Si", "W", "W", "W", "W", "W", "W", "W", "W", "Si", "Si", "Si", "Si", "Si", "Si", "Si", "Si", "Si", "Si", "Si", "Si", "Si", "Si", "Si", "Si", "W", "W", "W", "W", "W", "W", "W", "W", "Si", "Si", "Si", "Si", "Si", "Si", "Si", "Si", "Al", "Al", "Al", "Al", "Al", "Al", "Al", "Ni", "Ni", "Ni", "Ni", "Ni", "Ni", "Ni", "Al", "Al", "Al", "Al", "Al", "Al", "Al", "Ni", "Ni", "Ni", "Ni", "Ni", "Ni", "Ni", "Al", "Al", "Al", "Al", "Al", "Al", "Al", "Ni", "Ni", "Ni", "Ni", "Ni", "Ni", "Ni", "Al", "Al", "Al", "Al", "Al", "Al", "Al", "Ni", "Ni", "Ni", "Ni", "Ni", "Ni", "Ni"], "positions_angstrom": [[-4.808, 8.013, 5.5], [-4.808, 11.219, 5.5], [-1.603, 4.808, 5.5], [-1.603, 8.013, 5.5], [-4.808, 4.808, 5.5], [-8.014, 8.013, 5.5], [1.602, 4.808, 5.5], [-1.603, 1.603, 5.5], [-6.411, 6.411, 6.761], [-6.411, 9.616, 6.761], [-3.206, 3.206, 6.761], [-3.206, 6.411, 6.761], [-3.206, 9.616, 6.761], [-0.0, 0.0, 6.761], [-0.0, 3.206, 6.761], [-0.0, 6.411, 6.761], [-4.808, 8.014, 8.028], [-4.808, 11.219, 8.028], [-1.603, 4.808, 8.028], [-1.603, 8.014, 8.028], [-4.808, 4.808, 8.028], [-8.014, 8.014, 8.028], [1.603, 4.808, 8.028], [-1.603, 1.603, 8.028], [-6.411, 6.411, 9.328], [-6.411, 9.616, 9.328], [-3.205, 3.206, 9.328], [-3.205, 6.411, 9.328], [-3.205, 9.616, 9.328], [-0.0, 0.0, 9.328], [0.0, 3.206, 9.328], [0.0, 6.411, 9.328], [-4.808, 8.014, 10.631], [-4.808, 11.219, 10.631], [-1.603, 4.808, 10.631], [-1.603, 8.014, 10.631], [-4.808, 4.808, 10.631], [-8.014, 8.014, 10.631], [1.603, 4.808, 10.631], [-1.603, 1.603, 10.631], [-6.414, 6.411, 11.923], [-6.414, 9.617, 11.934], [-3.199, 3.202, 11.922], [-3.201, 6.41, 11.921], [-3.206, 9.624, 11.928], [0.003, -0.002, 11.933], [0.004, 3.2, 11.935], [0.007, 6.412, 11.925], [-4.806, 8.028, 13.218], [-4.823, 11.21, 13.252], [-1.584, 4.802, 13.226], [-1.599, 8.013, 13.219], [-4.802, 4.807, 13.222], [-8.02, 8.014, 13.262], [1.6, 4.799, 13.253], [-1.587, 1.602, 13.253], [-6.393, 6.401, 14.486], [-6.424, 9.609, 14.533], [-3.21, 3.205, 14.488], [-3.197, 6.418, 14.473], [-3.196, 9.626, 14.508], [3.194, 6.399, 14.512], [0.008, 3.199, 14.542], [-0.004, 6.419, 14.508], [-4.839, 7.994, 15.725], [-4.75, 11.236, 15.816], [-1.626, 4.823, 15.745], [-1.588, 8.035, 15.751], [-4.762, 4.836, 15.77], [-7.968, 7.894, 15.833], [1.574, 4.842, 15.805], [-1.691, 1.64, 15.824], [-2.468, 15.334, 17.934], [-6.203, 11.649, 17.904], [-6.553, 14.418, 17.94], [-10.685, 13.423, 17.975], [-6.956, 17.139, 17.944], [-11.209, 16.185, 17.931], [-2.016, 12.609, 17.908], [-3.294, 7.985, 17.374], [-3.901, 10.765, 17.902], [-4.277, 13.482, 17.932], [-8.38, 12.78, 17.422], [-4.761, 16.028, 17.305], [-8.893, 15.316, 17.847], [-9.409, 17.964, 17.555], [-3.611, 9.312, 19.868], [-4.082, 12.095, 19.942], [-4.54, 14.894, 19.884], [-8.634, 13.936, 19.874], [-8.178, 11.204, 19.865], [-9.123, 16.71, 19.87], [-9.58, 19.43, 19.811], [-2.298, 13.919, 19.949], [-5.888, 10.282, 19.932], [-6.352, 13.022, 19.917], [-7.26, 18.51, 19.964], [-6.844, 15.788, 19.939], [-10.904, 14.845, 19.954], [-1.813, 11.181, 19.914], [-2.467, 15.311, 21.943], [-6.13, 11.648, 21.943], [-6.588, 14.395, 21.943], [-10.71, 13.479, 21.943], [-7.046, 17.143, 21.943], [-11.168, 16.227, 21.943], [-2.009, 12.564, 21.943], [-3.383, 7.984, 21.943], [-3.841, 10.732, 21.943], [-4.299, 13.479, 21.943], [-8.42, 12.564, 21.943], [-4.757, 16.227, 21.943], [-8.878, 15.311, 21.943], [-9.336, 18.058, 21.943], [-3.612, 9.358, 23.964], [-4.07, 12.106, 23.964], [-4.528, 14.853, 23.964], [-8.649, 13.937, 23.964], [-8.191, 11.19, 23.964], [-9.107, 16.685, 23.964], [-9.565, 19.432, 23.964], [-2.238, 13.937, 23.964], [-5.902, 10.274, 23.964], [-6.36, 13.021, 23.964], [-7.275, 18.516, 23.964], [-6.817, 15.769, 23.964], [-10.939, 14.853, 23.964], [-1.78, 11.19, 23.964]]}, "structure_relaxed_by_DFT": {"cell_angstrom": [[3.205, 6.411, 0.0], [-9.616, 6.411, 0.0], [0.0, 0.0, 29.464]], "elements": ["Si", "Si", "Si", "Si", "Si", "Si", "Si", "Si", "W", "W", "W", "W", "W", "W", "W", "W", "Si", "Si", "Si", "Si", "Si", "Si", "Si", "Si", "Si", "Si", "Si", "Si", "Si", "Si", "Si", "Si", "W", "W", "W", "W", "W", "W", "W", "W", "Si", "Si", "Si", "Si", "Si", "Si", "Si", "Si", "Si", "Si", "Si", "Si", "Si", "Si", "Si", "Si", "W", "W", "W", "W", "W", "W", "W", "W", "Si", "Si", "Si", "Si", "Si", "Si", "Si", "Si", "Al", "Al", "Al", "Al", "Al", "Al", "Al", "Ni", "Ni", "Ni", "Ni", "Ni", "Ni", "Ni", "Al", "Al", "Al", "Al", "Al", "Al", "Al", "Ni", "Ni", "Ni", "Ni", "Ni", "Ni", "Ni", "Al", "Al", "Al", "Al", "Al", "Al", "Al", "Ni", "Ni", "Ni", "Ni", "Ni", "Ni", "Ni", "Al", "Al", "Al", "Al", "Al", "Al", "Al", "Ni", "Ni", "Ni", "Ni", "Ni", "Ni", "Ni"], "positions_angstrom": [[-4.808, 8.013, 5.5], [-4.808, 11.219, 5.5], [-1.603, 4.808, 5.5], [-1.603, 8.013, 5.5], [-4.808, 4.808, 5.5], [-8.014, 8.013, 5.5], [1.602, 4.808, 5.5], [-1.603, 1.603, 5.5], [-6.411, 6.411, 6.761], [-6.411, 9.616, 6.761], [-3.206, 3.206, 6.761], [-3.206, 6.411, 6.761], [-3.206, 9.616, 6.761], [-0.0, 0.0, 6.761], [-0.0, 3.206, 6.761], [-0.0, 6.411, 6.761], [-4.808, 8.014, 8.028], [-4.808, 11.219, 8.028], [-1.603, 4.808, 8.028], [-1.603, 8.014, 8.028], [-4.808, 4.808, 8.028], [-8.014, 8.014, 8.028], [1.603, 4.808, 8.028], [-1.603, 1.603, 8.028], [-6.411, 6.411, 9.328], [-6.411, 9.616, 9.328], [-3.205, 3.206, 9.328], [-3.205, 6.411, 9.328], [-3.205, 9.616, 9.328], [0.0, 0.0, 9.328], [0.0, 3.206, 9.328], [0.0, 6.411, 9.328], [-4.808, 8.014, 10.631], [-4.808, 11.219, 10.631], [-1.603, 4.808, 10.631], [-1.603, 8.014, 10.631], [-4.808, 4.808, 10.631], [-8.014, 8.014, 10.631], [1.603, 4.808, 10.631], [-1.603, 1.603, 10.631], [-6.415, 6.411, 11.932], [-6.418, 9.613, 11.938], [-3.205, 3.207, 11.929], [-3.207, 6.41, 11.93], [-3.205, 9.623, 11.936], [-0.002, -0.001, 11.943], [0.0, 3.203, 11.94], [0.003, 6.415, 11.932], [-4.808, 8.027, 13.218], [-4.831, 11.216, 13.238], [-1.59, 4.811, 13.221], [-1.602, 8.013, 13.217], [-4.81, 4.813, 13.218], [-8.024, 8.006, 13.25], [1.598, 4.807, 13.244], [-1.601, 1.611, 13.242], [-6.405, 6.41, 14.496], [-6.434, 9.608, 14.53], [-3.214, 3.214, 14.498], [-3.205, 6.414, 14.497], [-3.2, 9.638, 14.535], [3.184, 6.402, 14.558], [0.002, 3.2, 14.552], [0.007, 6.42, 14.512], [-4.856, 7.997, 15.706], [-4.766, 11.219, 15.77], [-1.61, 4.841, 15.724], [-1.568, 8.034, 15.726], [-4.791, 4.837, 15.764], [-7.949, 7.913, 15.81], [1.57, 4.804, 15.78], [-1.707, 1.696, 15.793], [-2.43, 15.351, 17.84], [-6.164, 11.639, 17.798], [-6.526, 14.402, 17.822], [-10.65, 13.358, 17.86], [-6.942, 17.106, 17.839], [-11.169, 16.149, 17.828], [-1.985, 12.637, 17.81], [-3.268, 7.978, 17.314], [-3.794, 10.762, 17.762], [-4.256, 13.446, 17.842], [-8.324, 12.792, 17.308], [-4.715, 16.028, 17.32], [-8.881, 15.303, 17.795], [-9.44, 17.952, 17.472], [-3.586, 9.301, 19.733], [-4.065, 12.062, 19.811], [-4.524, 14.865, 19.764], [-8.612, 13.911, 19.754], [-8.161, 11.182, 19.715], [-9.102, 16.705, 19.753], [-9.555, 19.418, 19.676], [-2.288, 13.906, 19.833], [-5.887, 10.262, 19.82], [-6.336, 13.004, 19.786], [-7.234, 18.488, 19.86], [-6.817, 15.765, 19.814], [-10.87, 14.825, 19.817], [-1.792, 11.172, 19.78], [-2.453, 15.293, 21.81], [-6.117, 11.63, 21.81], [-6.575, 14.378, 21.81], [-10.696, 13.462, 21.81], [-7.032, 17.125, 21.81], [-11.154, 16.209, 21.81], [-1.996, 12.546, 21.81], [-3.369, 7.967, 21.81], [-3.827, 10.714, 21.81], [-4.285, 13.462, 21.81], [-8.406, 12.546, 21.81], [-4.743, 16.209, 21.81], [-8.864, 15.293, 21.81], [-9.322, 18.041, 21.81], [-3.598, 9.34, 23.83], [-4.056, 12.088, 23.83], [-4.514, 14.836, 23.83], [-8.635, 13.92, 23.83], [-8.177, 11.172, 23.83], [-9.093, 16.667, 23.83], [-9.551, 19.415, 23.83], [-2.224, 13.92, 23.83], [-5.888, 10.256, 23.83], [-6.346, 13.004, 23.83], [-7.262, 18.499, 23.83], [-6.804, 15.751, 23.83], [-10.925, 14.836, 23.83], [-1.766, 11.172, 23.83]]}, "run_times": ["search of a film's placings with PET-MAD (128 atoms): 120 s on 16 vCPUs (AMD EPYC).", "r²SCAN+rVV10 relaxation of a slab, 5 runs (56 to 128 atoms): 25 to 436 s each on 16 vCPUs (AMD EPYC, Intel Xeon)."]}